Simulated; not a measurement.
{"conductor": "Cu (fcc)", "boundary": "Σ99 (557)[1-10] symmetric tilt boundary", "disorientation_deg": 62.6, "series": ["The resistance of grain boundaries in Cu (fcc): symmetric tilt about [1-10]", "The resistance of the Σ99 (557)[1-10] symmetric tilt boundary in cubic conductors"], "method": "Landauer transmission at zero bias between two semi-infinite perfect crystals, from plane-wave PAW DFT in our DFT code, in r²SCAN, PBEsol and LAK (the meta-GGA of Lebeda, Aschebrock and Kümmel), all on one structure. The junction's potential comes from a slab of 153 atoms, with about 15 Å or more of each crystal, k-points that span 38 Å or more, a Gaussian smearing of 0.1 eV and no search for lower electronic states. The program then solved that slab again with Fermi–Dirac occupations at 300 K, on k-points that it chose for an error of 1% in the resistance (820 inequivalent ones in r²SCAN, where the table of runs counts the first run's). Each crystal's potential comes from a bulk run of its own. The plane waves fade out smoothly around 450 eV in r²SCAN, 360 eV in PBEsol and 570 eV in LAK. The conductance per area, G, is averaged over the electrons' energies at 300 K, with the atoms at rest, and is summed over 1,489 inequivalent k-points in r²SCAN, which the program refined. With G₁ and G₂ the perfect crystals' ballistic conductances, the specific resistance is 1/G − (1/G₁ + 1/G₂)/2, a formula that takes the arriving electrons' directions to be randomised. 1 fΩ m² is 10⁻¹⁵ Ω m².", "structure_found_by": "The clean boundary is flat, ordered and at 0 K. 7,545 trials on interatomic potentials, ranked by the learned potential PET-MAD, proposed its forms. r²SCAN relaxed the best in a periodic bicrystal, whose boundaries are about 13 Å apart, and this is the lowest that ended soundly, or the simplest that ties with it. It was then set between two perfect crystals at r²SCAN's lattice, which were held at the offset of that bicrystal's grains, and r²SCAN relaxed the 25 Å between them again, in a slab with about 7 Å or more of each.", "tests": "On 15 ordered grain boundaries in 11 conductors, 25 Å of each crystal in the slab changed the resistance by at most 0.5%. Relaxing a region about 10 Å thicker around each of those boundaries changed its resistance by at most 2%. As a second code, SIESTA with TBtrans repeated 200 of our smaller ordered boundaries in PBEsol, on the same structures and by the same formula. Of those, 95 had a guest, and 183 were drawn at random. It gave no result on 2 more. Our DFT code's whole resistance differed from SIESTA's by a median 1.3%, and by at most 20%.", "lab_check": "This method missed its lab check. As a share of what measured polycrystals show for each boundary crossed, which is itself uncertain by up to twofold, the median resistance of clean coincidence boundaries was about 90% in Al, 20% in Cu and 20% in Ni. Against less certain measurements it was about 50% in Au and 80% in Mo. Aluminium's coherent twin resisted 9 times as much as in its one measurement, in each of two programs. Earlier studies by this method missed too, as real boundaries in bulk metals resisted more than the calculated ones.", "doubts": ["Some of these results are doubtful; see the notes after them."], "results": {"r²SCAN": {"specific_resistance_fOhm_m2": 0.116, "conductance_per_fOhm_m2": 0.9879, "perfect_crystal's_ballistic_conductance_per_fOhm_m2": 1.12, "percent_of_channels_reflected": 11.4, "program's_estimate_of_the_k_sum's_error_in_the_conductance_percent": 0.2}, "PBEsol": {"specific_resistance_fOhm_m2": 0.116, "conductance_per_fOhm_m2": 0.9871, "perfect_crystal's_ballistic_conductance_per_fOhm_m2": 1.12, "percent_of_channels_reflected": 11.5, "program's_estimate_of_the_k_sum's_error_in_the_conductance_percent": 0.2}, "LAK": {"specific_resistance_fOhm_m2": 0.119, "conductance_per_fOhm_m2": 0.9839, "perfect_crystal's_ballistic_conductance_per_fOhm_m2": 1.11, "percent_of_channels_reflected": 11.7, "program's_estimate_of_the_k_sum's_error_in_the_conductance_percent": 0.2}}, "range_across_methods_as_percent_of_their_mean": 2.8, "resistivity_that_one_such_boundary_across_a_line_every_10_nm_would_add_uOhm_cm": {"r²SCAN": 1.16, "PBEsol": 1.16, "LAK": 1.19}, "the_boundary": {"about": "In r²SCAN, for the clean boundary in the periodic bicrystal. A bond joins atoms within 3.05 Å. An atom is disturbed if its neighbours lie, as a root mean square, over a tenth of the shortest bond from their places in either grain. The grains are distorted even in their middles, so the bicrystal's two boundaries interact. ", "lattice_constants_A": [3.576, 3.576, 3.576], "energy_J_m2": 0.643, "excess_volume_A3_per_A2": 0.03, "repeat's_area_A2": 31.8, "the_boundary's_plane_is": "no mirror or glide plane", "disturbed_atoms_per_nm2": 69.2, "net_bonds_missing_per_nm2": 3.1, "shortest_distances_A": {"bicrystal": {"Cu–Cu": 2.36}, "bulk": {"Cu–Cu": 2.53}}}, "its_electrons": {"method": "r²SCAN", "percent_reflected_at_0.15_eV_below_the_Fermi_level_at_it_and_0.15_eV_above": [11, 11, 12], "least_and_most_Bader_charge_e": {"between_the_crystals": {"Cu": [-0.04, 0.04]}, "in_the_lower_crystal": {"Cu": 0.0}}}, "structure": {"repeat_in_the_plane_A": [[2.5284, 0.0, 0.0], [1.2642, 12.5785, 0.0]], "lower_crystal": {"fills_the_heights_below_A": 0.172, "vectors_A": [[-2.5284, 0.0, 0.0], [-1.2642, -12.5785, 0.0], [-1.2642, -2.1599, 0.3594]], "atoms_A": [["Cu", 1.264, 7.213, 6.102]]}, "atoms_between_A": [["Cu", 2.528, 4.037, 0.372], ["Cu", 1.264, 1.887, 0.725], ["Cu", 1.264, 12.311, 1.06], ["Cu", 2.528, 10.144, 1.405], ["Cu", 1.264, 7.972, 1.771], ["Cu", 2.528, 5.807, 2.162], ["Cu", 1.264, 3.657, 2.554], ["Cu", 2.528, 1.514, 2.893], ["Cu", 2.528, 11.937, 3.191], ["Cu", 1.264, 9.765, 3.531], ["Cu", 2.528, 7.588, 3.913], ["Cu", 1.264, 5.422, 4.351], ["Cu", 2.528, 3.283, 4.754], ["Cu", 1.264, 1.142, 5.053], ["Cu", 1.264, 11.563, 5.307], ["Cu", 2.528, 9.382, 5.649], ["Cu", 1.264, 7.204, 6.059], ["Cu", 2.528, 5.049, 6.573], ["Cu", 1.264, 2.913, 6.956], ["Cu", 2.528, 0.761, 7.198], ["Cu", 2.528, 11.181, 7.402], ["Cu", 1.264, 9.006, 7.767], ["Cu", 2.528, 6.899, 8.222], ["Cu", 1.264, 4.658, 8.84], ["Cu", 2.528, 2.456, 9.139], ["Cu", 1.264, 0.296, 9.329], ["Cu", 1.264, 10.716, 9.462], ["Cu", 1.264, 8.272, 10.129], ["Cu", 2.528, 6.147, 10.465], ["Cu", 2.528, 3.86, 11.174], ["Cu", 1.264, 1.761, 11.355], ["Cu", 2.528, 10.047, 11.434], ["Cu", 1.264, 12.218, 11.442], ["Cu", 2.528, 7.718, 12.367], ["Cu", 1.264, 5.582, 12.518], ["Cu", 1.264, 3.258, 13.425], ["Cu", 2.528, 1.18, 13.53], ["Cu", 1.264, 9.54, 13.449], ["Cu", 2.528, 11.657, 13.516], ["Cu", 2.528, 5.05, 14.55], ["Cu", 1.264, 7.161, 14.579], ["Cu", 2.528, 9.097, 15.431], ["Cu", 1.264, 0.753, 15.672], ["Cu", 1.264, 11.2, 15.589], ["Cu", 2.528, 2.907, 15.849], ["Cu", 1.264, 5.03, 16.608], ["Cu", 2.528, 7.16, 16.9], ["Cu", 1.264, 9.355, 17.472], ["Cu", 2.528, 1.092, 17.841], ["Cu", 2.528, 11.524, 17.689], ["Cu", 1.264, 3.202, 18.21], ["Cu", 2.528, 5.372, 18.725], ["Cu", 1.264, 7.521, 19.103], ["Cu", 2.528, 9.713, 19.544], ["Cu", 1.264, 11.881, 19.801], ["Cu", 1.264, 1.442, 20.048], ["Cu", 2.528, 3.578, 20.435], ["Cu", 1.264, 5.74, 20.875], ["Cu", 2.528, 7.905, 21.257], ["Cu", 1.264, 10.087, 21.643], ["Cu", 2.528, 12.249, 21.939], ["Cu", 2.528, 1.814, 22.249], ["Cu", 1.264, 3.959, 22.63], ["Cu", 2.528, 6.121, 23.029], ["Cu", 1.264, 8.289, 23.397], ["Cu", 2.528, 10.461, 23.762], ["Cu", 0.0, 0.042, 24.091], ["Cu", 1.264, 2.19, 24.434], ["Cu", 2.528, 4.343, 24.804]], "upper_crystal": {"fills_the_heights_above_A": 24.995, "vectors_A": [[2.5284, 0.0, 0.0], [1.2642, 12.5785, 0.0], [1.2642, 2.1599, 0.3594]], "atoms_A": [["Cu", 2.528, 5.365, 18.707]]}}, "notes_on_the_results": {"doubts": ["Few or none of the search's random starts led straight to this form, so a lower one may well exist.", "The bicrystal in which it was searched was distorted even in its grains' middles, so thicker grains may have another form."]}, "run_times": ["r²SCAN relaxation between two leads, in our DFT code (107 atoms): 16 s on one H200.", "r²SCAN transmission in our DFT code (153 atoms): 3,849 s on one H200.", "PBEsol transmission in our DFT code (153 atoms): 2,928 s on one H200.", "LAK transmission in our DFT code (153 atoms): 5,491 s on one H200."]}